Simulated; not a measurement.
{"formula": "Gd3VO5(OH)3", "space_group": "P2_1/m", "property": "relaxed structure and formation energy", "method": {"name": "r²SCAN+U (U = 1 eV on V)", "program": "dft", "known_error": "On oxides and halides with a U in our tests, it missed measured formation enthalpies by 0.03 eV per atom and volumes by 1% on average. Its competing phases and elements may have used any of our builds. Put on one zero, their energies agreed within 0.13 meV per atom in nine of ten, but about one magnetic run in fifty ended in another state."}, "notes": ["A learned potential took the relaxation's first steps, and DFT finished it. No distortion of lower symmetry was looked for, except any that an order of spins or orbitals brings, so the crystal may be unstable against one.", "The hull is built from a list of measured and predicted phases of these elements, in the same method. Most of those were relaxed by a learned potential and then loosely by DFT, which in a few left the potential's cell as it was.", "The energies of the metals with a U, and of O₂, F₂ and Cl₂, each have a shift that is fitted to measured formation enthalpies.", "The formation energy leaves out zero-point energy, which matters with so much hydrogen.", "A label such as Gd1 counts that element's sites, in the structure's order.", "Our list of phases has no other structure of this formula, so none was compared.", "In our tests on oxides, the gap in r²SCAN with a U missed measured ones by 0.5 eV on average, and was about as often too wide as too narrow.", "r²SCAN+U can choose the wrong magnetic order, or give one to a crystal that really has none."], "caution": "Some of these results are doubtful; see the notes after them.", "structure": {"cell": {"a": 5.579, "b": 10.378, "c": 6.027, "beta": 104.98}, "sites": [["Gd", "2e", 0.2289, 0.25, 0.2022], ["Gd", "4f", 0.3131, 0.0406, 0.696], ["V", "2e", 0.8122, 0.25, 0.5364], ["O", "2e", 0.4402, 0.25, 0.8979], ["O", "2e", 0.9366, 0.25, 0.8254], ["O", "4f", 0.006, 0.6257, 0.5983], ["O", "4f", 0.2704, 0.0205, 0.0663], ["O", "4f", 0.4575, 0.6308, 0.5396], ["H", "2e", 0.6176, 0.25, 0.9141], ["H", "4f", 0.1567, 0.5438, 0.0941]], "relaxed_in": "r²SCAN+U (U = 1 eV on V)", "before_relaxation": {"source": "a guess, made by putting other elements into another crystal's structure, and relaxing or resizing it with learned potentials", "space_group": "P2_1/m", "cell": {"a": 5.591, "b": 10.398, "c": 6.006, "beta": 104.96}, "sites": [["Gd", "2e", 0.2254, 0.25, 0.2031], ["Gd", "4f", 0.3124, 0.0393, 0.6961], ["V", "2e", 0.8092, 0.25, 0.5394], ["O", "2e", 0.4311, 0.25, 0.8948], ["O", "2e", 0.925, 0.25, 0.833], ["O", "4f", 0.0084, 0.6261, 0.5958], ["O", "4f", 0.2695, 0.0206, 0.0673], ["O", "4f", 0.4599, 0.631, 0.5387], ["H", "2e", 0.6086, 0.25, 0.9075], ["H", "4f", 0.1581, 0.5439, 0.0989]]}}, "values": {"formation_energy_eV_per_atom": -2.825, "energy_above_hull_meV_per_atom": 0, "band_gap_eV": 1.97, "gap_is_direct": false, "least_direct_gap_eV": 1.99, "density_g_per_cm3": 6.44, "volume_Å3_per_atom": 11.24, "magnetic_order": "antiferromagnetic", "kind_of_order_is_decided_in_this_method": true, "net_moment_μB_per_formula_unit": 0.0, "dimensions_of_bonding": 3, "is_polar": false, "nearest_neighbours_Å": {"O–H": 0.96, "V–O": 1.7, "Gd–O": 2.26}, "neighbours": {"Gd1": "8 O at 2.37 to 2.55 Å", "Gd2": "7 O at 2.26 to 2.50 Å [1 more O at 3.25 Å]", "V": "5 O (1 at 1.70, 2 at 1.91 and 2 at 1.94 Å) [VO₅ square pyramid]", "O1 and O4": "1 H at 0.96 to 0.97 Å and 3 Gd at 2.31 to 2.55 Å", "O2": "1 V at 1.70 Å and 1 Gd at 2.43 Å", "O3 and O5": "1 V at 1.91 to 1.94 Å and 3 Gd at 2.26 to 2.40 Å", "H1": "1 O at 0.97 Å, facing 1 O at 1.99 Å (O–H···O 159°)", "H2": "1 O at 0.96 Å, facing 1 O at 2.28 Å (O–H···O 152°)"}, "shortest_distances_of_other_pairs_Å": {"Gd–V": 3.32, "Gd–Gd": 3.62}, "lowest_mixture_of_other_formulas": [{"formula": "GdO(OH)", "space_group": "P2_1/m", "share_of_atoms": 0.4, "formation_energy_eV_per_atom": -2.856, "structure_is_from": "the Materials Project"}, {"formula": "Gd(OH)3", "space_group": "P6_3/m", "share_of_atoms": 0.233, "formation_energy_eV_per_atom": -2.129, "structure_is_from": "the Materials Project"}, {"formula": "GdVO4", "space_group": "I4_1/amd", "share_of_atoms": 0.2, "formation_energy_eV_per_atom": -3.179, "structure_is_from": "the Materials Project"}, {"formula": "GdVO3", "space_group": "Pnma", "share_of_atoms": 0.167, "formation_energy_eV_per_atom": -3.236, "structure_is_from": "the Materials Project"}], "energy_above_that_mixture_meV_per_atom": -10}, "notes_on_the_results": {"notes": ["Through its 8 O, Gd1 shares edges with 6 Gd and 2 V, and corners with 2 Gd and 1 V. Through its 7 O, Gd2 shares edges with 6 Gd and 1 V, and corners with 2 Gd and 2 V. Through its 5 O, V shares edges with 4 Gd, and corners with 5 Gd.", "The formation energy is relative to ferromagnetic hcp Gd, V's fitted energy, O₂'s fitted energy and H₂ molecules.", "The relaxed crystal is itself among the listed phases, one built by analogy with a form of La₃VO₈H₃.", "Occupations of the d shells' natural orbitals, out of 1 for each spin, with U = 1 eV on V: V, majority 0.99, 0.33, 0.29, 0.27 × 2 and minority 0.28 × 2, 0.22 × 2, 0.11.", "The electrons with a U may settle in several states, and this is the lowest that a search found in this cell.", "The band gap is indirect, from the zone-boundary point k = (0.5, 0.5, −0.5) to the zone-boundary point k = (0.5, 0, 0). The least direct gap lies at the zone-boundary point k = (0.5, 0.5, 0). Here k is in the reciprocal axes of the conventional cell."]}, "run_times": {"relaxation_and_ground_state": ["The learned potential PET-OMat, first guess at the structure, which DFT may not use (30 atoms): 16 s on 4 vCPUs (AMD EPYC).", "r²SCAN+U single point, 42 runs (spin-polarised): from 10 s (30 atoms, 18 k-points, light settings) to 93 s (30 atoms, 126 k-points) on 16 vCPUs, summing to 16 min.", "r²SCAN+U single point, 23 runs (30 atoms, spin-polarised, light settings): from 31 s to 64 s (both of those: 18 k-points) on 4 vCPUs (Intel Xeon), summing to 18 min.", "r²SCAN+U search for the lowest filling of the orbitals, 2 runs (30 atoms, 8 k-points, spin-polarised, light settings): 66 s to 2.2 min each on 4 vCPUs (Intel Xeon).", "r²SCAN+U relaxation, 2 runs (30 atoms, spin-polarised): 64 s (32 k-points, 7 steps) and 1.7 min (126 k-points, 5 steps) on 16 vCPUs (Intel Xeon).", "r²SCAN+U single point with band energies, 2 runs (30 atoms, 126 k-points, spin-polarised): 2.0 min (bands at 96 k-points) and 2.2 min (bands at 35 k-points) on 16 vCPUs (Intel Xeon).", "Together these used 7.6 vCPU-hours."]}}